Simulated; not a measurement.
{"formula": "MoPt2", "space_group": "Cmcm", "property": "electric field gradients and quadrupole couplings", "method": {"name": "r²SCAN", "program": "dft", "known_error": "These runs use's own PAW data, which differ from the ground state's."}, "notes": ["The gradients are for atoms at rest. Vzz is the tensor's principal value of largest size. A coupling is the size of eQVzz/h, for the isotope's tabulated quadrupole moment Q (Stone, IAEA, INDC(NDS)-0833, 2021).", "Spin–orbit coupling is left out, which can move the gradients at and beside Pt. In our tests it moved some heavy elements' by next to nothing, and Bi's in Bi₂Se₃ by over half.", "We haven't compared a gradient at Pt with measurement, so the known error doesn't cover it."], "caution": "Some of these results are doubtful; see the notes after them.", "values": {"sites": {"Mo": {"Vzz_1e21_V_per_m2": 4.64, "asymmetry": 0.75, "isotope": "95Mo", "quadrupole_coupling_size_MHz": 2.47, "highest_NQR_line_MHz": 0.68}, "Pt": {"Vzz_1e21_V_per_m2": 0.36, "asymmetry": 0.29, "Vzz_axis": "along its bonds to Mo and Pt"}}}, "structure": {"cell": {"a": 8.324, "b": 4.83, "c": 4.527}, "sites": [["Mo", "4c", 0, 0.178, 0.25], ["Pt", "8g", 0.1645, 0.6761, 0.25]], "relaxed_in": "r²SCAN", "starting_structure": "a calculated one from the Alexandria database"}, "ground_state": {"method": "r²SCAN", "program": "dft", "energy_above_hull_meV_per_atom": 16, "magnetic_order": "none"}, "notes_on_the_results": {"notes": ["At Pt, a coarser mesh of k-points changes the gradient by 13%.", "By Löwdin's projections in the DFT code, Pt's d orbitals hold 8.88 electrons, and dxy + dx²−y² − (dxz + dyz)/2 − dz² is −0.03, with z along the axis of Vzz. These counts move charge from anions to cations, so they compare only between sites with like neighbours, and to about 0.03 electron. A positive imbalance makes Vzz more positive, but uneven p orbitals, which aren't counted, often outweigh it.", "The gradient at Pt is what is left of large parts that cancel.", "At Mo, a coarser mesh of k-points may change the gradient by up to a quarter, or by 0.04 × 10²¹ V/m² where it is small.", "The remaining notes are on the crystal's structure and ground state.", "The crystal lies 16 meV per atom above another structure of this formula, one from the Materials Project in space group Immm."]}, "run_times": {"this_property": ["r²SCAN single point with electric field gradients (6 atoms, 4,400 k-points): 92 s on 4 vCPUs (Intel Xeon).", "r²SCAN single point with electric field gradients on a coarser k-mesh as a check (6 atoms, 2,048 k-points): 28 s on 4 vCPUs (Intel Xeon).", "r²SCAN single point (6 atoms, 1,024 k-points): 15 s on 4 vCPUs (AMD EPYC).", "Together these used 9.0 vCPU-minutes."]}}